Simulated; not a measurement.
{"formula": "Cr2SiO4", "space_group": "Fddd", "property": "the elastic constants, and the bulk, shear and Young's moduli", "method": {"name": "small strains, starting from the crystal as relaxed in r²SCAN", "program": "our DFT code", "run_in": "r²SCAN", "as_run": ["Our DFT code strained the relaxed crystal, in r²SCAN."], "by_quantity": ["bulk modulus: r²SCAN, Hill's mean"], "in_general": "The cell is strained slightly along each independent direction, its atoms are relaxed, and the elastic constants are read from the stresses, in the ground state's own method and magnetic order. The moduli are Hill's means for a dense polycrystal at 0 K. They say how a perfect crystal gives at first, and nothing of when it yields or breaks. Our DFT code, VASP or ABINIT gives the forces and stresses, and our own scripts fit the constants to them. Outside our DFT code they also relax the atoms, and they correct VASP's stress for its cutoff."}, "notes": ["Our DFT code strained the relaxed crystal, in r²SCAN."], "caution": "Some of these results are doubtful; see the notes after them.", "structure": {"origin_choice": 2, "cell": {"a": 5.688, "b": 9.652, "c": 11.11}, "sites": [["Cr", "16f", 0.125, 0.4894, 0.125], ["Si", "8a", 0.125, 0.125, 0.125], ["O", "32h", 0.0443, 0.2702, 0.4509]], "relaxed_in": "r²SCAN", "starting_structure": "a measured one from the Crystallography Open Database"}, "values": {"bulk_modulus_in_GPa": 118, "shear_modulus_in_GPa": 69, "Young's_modulus_in_GPa": 173}, "notes_on_the_results": {"notes": ["Elastic constants in GPa (atoms relaxed under strains of about 1%, x along a and y in the plane of a and b): C₁₁ = 319, C₁₂ = 52.4, C₁₃ = 150, C₂₂ = 96.7, C₂₃ = 50.7, C₃₃ = 404, C₄₄ = 39.3, C₅₅ = 96.0, C₆₆ = 59.6.", "A polycrystal, by Hill's mean: bulk modulus 118 GPa, shear modulus 68.7 GPa, Young's modulus 173 GPa, Poisson's ratio 0.26. The crystal is so anisotropic that the mean is only a rough guide, since Reuss's and Voigt's bounds put the bulk modulus between 88.4 and 147 GPa."]}, "run_times": {"this_calculation": ["Our DFT code, r²SCAN relaxation in a fixed cell for the elastic constants, 7 runs (14 atoms, 5×5×5 k-mesh, spin-polarised): from 42 s (2 steps) to 2.1 min (5 steps) on 4 vCPUs (Intel Xeon), summing to 9.8 min."]}}